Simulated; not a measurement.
{"formula": "KV5Se8", "space_group": "Cm", "property": "piezoelectric response", "method": {"name": "PBEsol+U (U = 2.4 eV on V), from the Berry phases and stresses of strained cells, the Born charges and the vibrations at Γ, at 0 K, in its magnetic order", "program": "dft", "known_error": "In our tests of r²SCAN on three crystals like wurtzite, d₃₃ was 2 to 20% from the measured one, and a soft crystal's coefficients, or those whose electrons' and atoms' parts largely cancel, can be much further off; none of those tests was on a magnet or was in PBEsol+U."}, "notes": ["The coefficients are the independent ones of one domain, in Voigt's notation, with x along a and y in the plane of a and b. e is for a held strain, and d for a free crystal. Both change sign in the inverted crystal.", "The remaining notes are on the crystal's structure and ground state.", "r²SCAN can choose the wrong magnetic order, or give one to a crystal that really has none."], "caution": "Some of these results are doubtful; see the notes after them.", "values": {"largest_longitudinal_e_C_per_m2": null, "largest_longitudinal_d_pC_per_N": null, "largest_shear_d_pC_per_N": null, "size_of_hydrostatic_d_pC_per_N": null, "largest_longitudinal_g_mV_m_per_N": null, "largest_thickness_coupling_k2_percent": null, "largest_shear_thickness_coupling_k2_percent": null, "largest_clamped_film_e31f_C_per_m2": null, "largest_harvesting_figure_GPa": null, "e_C_per_m2": null, "d_pC_per_N": null}, "structure": {"cell": {"a": 18.821, "b": 3.675, "c": 8.963, "beta": 105.25}, "sites": [["K", "2a", 0, 0, 0], ["V", "2a", 0.1523, 0, 0.4875], ["V", "2a", 0.2192, 0, 0.8636], ["V", "2a", 0.5132, 0, 0.5004], ["V", "2a", 0.7951, 0, 0.1615], ["V", "2a", 0.8468, 0, 0.5268], ["Se", "2a", 0.0799, 0, 0.6773], ["Se", "2a", 0.2631, 0, 0.3493], ["Se", "2a", 0.3443, 0, 0.0199], ["Se", "2a", 0.4224, 0, 0.6832], ["Se", "2a", 0.5884, 0, 0.3127], ["Se", "2a", 0.6689, 0, 0.999], ["Se", "2a", 0.7409, 0, 0.6658], ["Se", "2a", 0.9305, 0, 0.3495]], "relaxed_in": "r²SCAN", "starting_structure": "a calculated one from the Materials Project"}, "ground_state": {"method": "r²SCAN", "program": "dft", "energy_above_hull_meV_per_atom": 0, "magnetic_order": "ferromagnetic", "kind_of_order_is_decided_in_this_method": false}, "notes_on_the_results": {"notes": ["In r²SCAN the gap is under 0.3 eV, so the crystal was relaxed again in PBEsol+U, with a U of 2.4 eV on V. These results are for that crystal, and the structure that is given is the one from which it began. The new cell is 1.8% smaller, with the space group P1, and its gap on the k-mesh is 0.13 eV. Any axes, sites and symmetries in these results are that group's. Part of any difference from a crystal whose values are in another functional is then the functional's.", "The numbers that follow are only as calculated, and are too unsure to count as results. In PBEsol+U the least direct gap is only 0.19 eV, under our limit of 0.3 eV, below which the response to a field may not be converged.", "Piezoelectric stress coefficients, with x along a and y in the plane of a and b: e₁₁ = 0.82, e₁₂ = −0.19, e₁₃ = 0.71, e₁₄ = 0.23, e₁₅ = 0.41, e₁₆ = 0.26, e₂₁ = 0.21, e₂₂ = −0.13, e₂₃ = 0.24, e₂₄ = 0.02, e₂₅ = 0.04, e₂₆ = 0.05, e₃₁ = 0.25, e₃₂ = −0.09, e₃₃ = 0.13, e₃₄ = 0.05, e₃₅ = 0.25 and e₃₆ = −0.01 C/m².", "Elastic constants, with the atoms free and no field: C₁₁ = 96.9, C₁₂ = 32.5, C₁₃ = 26.5, C₂₂ = 77.2, C₂₃ = 40.1, C₃₃ = 80.2, C₄₄ = 31.4, C₅₅ = 33.2 and C₆₆ = 28.8 GPa, among others.", "The longitudinal e is largest in size along (x, y, z) = (0.83, 0.20, 0.52), at +1.30 C/m². Of that, +0.51 comes from the electrons with the atoms held, and +0.79 from the atoms' shifts, to which the vibration at 53 cm⁻¹ (45% Se, 36% V and 19% K, by kinetic energy) gives +0.47.", "A plate's most nearly longitudinal thickness vibration has a coupling k² of up to 6.1%, with the plate's normal along (x, y, z) = (0.75, 0.32, 0.57). Along it, the static permittivity with the cell held is 35.4, and the stiffness against stretching is 77 GPa. A shear thickness vibration's k² is up to 6.6%, with the normal along (x, y, z) = (0.51, 0.78, 0.35). Its motion is along (x, y, z) = (0.61, −0.60, 0.52), with an e of 0.64 C/m² in size and a stiffness at zero field of 21.5 GPa. The static permittivity along that normal is 30.5.", "In a film that its substrate holds in the plane, the transverse coefficient e₃₁,f, which is the charge on its faces for a stretch in the plane, is up to 0.98 C/m² in size, with the film's normal along (x, y, z) = (0.84, 0.29, 0.46). With that normal, e₃₁,f is −0.98 C/m² for a stretch along (x, y, z) = (−0.26, 0.96, −0.14), against −0.03 for one across that. Of the −0.98, −0.34 comes from the electrons with the atoms held, and −0.64 from the atoms' shifts, to which the vibration at 53 cm⁻¹ (45% Se, 36% V and 19% K, by kinetic energy) gives −0.39. The harvesting figure e₃₁,f²/ε is up to 2.8 GPa, with the normal along (x, y, z) = (0.57, 0.78, −0.26), where e₃₁,f is 0.81 C/m² in size and the film's relative permittivity is 26.7.", "In size, the largest longitudinal d is 24.4 pC/N, along (x, y, z) = (0.78, 0.24, 0.58). The largest voltage coefficient g of a plate with electrodes on its faces, which is d over the free crystal's permittivity, both along its normal, is 69.8 mV m/N, along (x, y, z) = (0.73, 0.23, 0.65). The largest shear coefficient of any cut is 34.7 pC/N in size, with the field along (x, y, z) = (0.88, −0.31, 0.36), and the shear in a plane that contains the field. The hydrostatic coefficient, which is the polarisation that an equal pressure on all sides gives, is 10.9 pC/N in size.", "A run warned that its k-mesh is coarse for the Berry phase, since the states at two neighbouring points overlap by only 0.66. So e and the figures that follow from it may be off, by an amount that we haven't tested.", "The remaining notes are on the crystal's structure and ground state.", "The crystal's relaxation began in space group C2/m with 14 atoms in the primitive cell, and didn't keep that symmetry.", "The magnetic order is undecided, since an order that lay near or below parallel spins in rougher runs has no final run on this structure.", "Calculated moments can open a gap as narrow as this crystal's in one that is really a metal, as r²SCAN's do in TaSe₂, though a real gap may also be wider."]}, "run_times": {"this_property": ["r²SCAN+U single point, 16 runs (14 atoms, spin-polarised): from 32 s (20 k-points, light settings) to 99 s (36 k-points) on 4 vCPUs (Intel Xeon), summing to 13 min.", "r²SCAN+U single point, 9 runs (14 atoms, spin-polarised): from 16 s (36 k-points) to 59 s (160 k-points) on 16 vCPUs (Intel Xeon), summing to 3.8 min.", "r²SCAN+U search for the lowest filling of the orbitals, 3 runs (14 atoms, spin-polarised, light settings): from 58 s (12 k-points) to 3.8 min (10 k-points) on 4 vCPUs (Intel Xeon), summing to 5.7 min.", "r²SCAN+U relaxation, 4 runs (14 atoms, spin-polarised): from 36 s (72 k-points, 2 steps) to 2.1 min (80 k-points, 11 steps) on 16 vCPUs, summing to 5.3 min.", "PBEsol+U single point, 24 runs (14 atoms, spin-polarised): from 19 s (20 k-points, light settings) to 81 s (36 k-points) on 4 vCPUs (Intel Xeon), summing to 17 min.", "PBEsol+U single point (14 atoms, 160 k-points, spin-polarised): 33 s on 16 vCPUs (AMD EPYC).", "PBEsol+U search for the lowest filling of the orbitals, 3 runs (14 atoms, spin-polarised, light settings): from 43 s (12 k-points) to 4.9 min (10 k-points) on 4 vCPUs (Intel Xeon), summing to 9.4 min.", "PBEsol+U relaxation, 4 runs (14 atoms, spin-polarised): from 28 s (72 k-points, 2 steps) to 86 s (80 k-points, 9 steps) on 16 vCPUs (Intel Xeon), summing to 4.0 min.", "PBEsol+U single point with band energies, 3 runs (14 atoms, 144 k-points, spin-polarised): from 36 s (bands at 61 k-points) to 1.9 min (bands at 250 k-points) on 16 vCPUs, summing to 3.2 min.", "PBEsol+U DFPT Γ-point phonons, permittivity and Born charges with their ground state (14 atoms, 144 k-points, 450-point k-mesh for the density and further k-points of its own for the field's response, spin-polarised): 44 min on 32 vCPUs (Intel Xeon).", "PBEsol+U single point with Berry-phase polarisation, 13 runs (14 atoms, 300 k-points, spin-polarised): 79 s to 4.0 min each on 16 vCPUs, summing to 33 min.", "Together these used 40 vCPU-hours."]}}